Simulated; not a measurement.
{"formula": "KAcSiS4", "space_group": "P2_1/m", "property": "refractive index and optical absorption", "method": {"name": "r²SCAN+rVV10 by independent particles, moved to HSE06's gap, without excitons, local fields, phonons or spin–orbit coupling", "program": "dft", "known_error": "In our tests on 54 crystals with direct gaps over 1.2 eV, it missed the refractive index measured below the gap by 3% on average, while Abbe numbers were about a quarter too high, and absorption near the edge was often only half the measured."}, "notes": ["The onsets share the error of HSE06's gap. In our tests on 150 semiconductors to which it gave 1 to 4 eV, HSE06 missed the measured gap by 0.3 eV on average, and was up to about 1 eV too narrow in ionic ones.", "Coordinates of k are in the reciprocal axes of the conventional cell.", "The remaining notes are on the crystal's structure and ground state.", "The gap in r²SCAN+rVV10 is typically 20 to 30% too narrow, by our tests."], "structure": {"cell": {"a": 6.686, "b": 6.636, "c": 8.691, "beta": 107.13}, "sites": [["K", "2e", 0.2169, 0.25, 0.4315], ["Ac", "2e", 0.2669, 0.25, 0.9488], ["Si", "2e", 0.7047, 0.25, 0.8003], ["S", "2e", 0.8723, 0.25, 0.0536], ["S", "2e", 0.9028, 0.25, 0.653], ["S", "4f", 0.4993, 0.0016, 0.2411]], "relaxed_in": "r²SCAN+rVV10", "starting_structure": "a calculated one from the Alexandria database"}, "values": {"refractive_index_at_long_wavelengths": 2.12, "electronic_permittivity": 4.52, "refractive_index_at_589_nm": 2.19, "refractive_index_at_589_nm_by_polarisation": {"at 30° from c": 2.16, "along b": 2.19, "at 12° from a": 2.23}, "birefringence_at_long_wavelengths": 0.058, "birefringence_at_589_nm": 0.068, "abbe_number": 23, "onset_of_direct_absorption_at_1_per_μm_eV": 4.22, "onset_above_band_gap_eV": 0.37, "onset_of_direct_absorption_at_10_per_μm_eV": 4.92, "direct_absorption_at_589_nm_per_μm": 0, "efficiency_of_an_ideal_solar_cell_0.5_μm_thick_by_direct_absorption_percent": 0.1}, "ground_state": {"method": "r²SCAN+rVV10", "program": "dft", "energy_above_hull_meV_per_atom": 0, "magnetic_order": "none"}, "notes_on_the_results": {"notes": ["Every transition is moved up by 0.58 eV, which makes the least direct gap 3.86 eV, as in HSE06. That is also its band gap, to within 0.02 eV.", "The transition across r²SCAN+rVV10's least direct gap, at the zone-boundary point k = (0.5, 0, 0), is weak: its Kane energy 2|p|²/m is 0.23 eV, as a mean over polarisations. The first transition at that point whose mean Kane energy is 1 eV or more lies 1.30 eV higher.", "Direct absorption that is under 1 per μm, but can still matter in a thick piece, begins at the least direct gap of 3.86 eV.", "Some polarisation reaches 1 per μm at 3.88 eV, and at 4.55 eV all of them do, a spread of 0.66 eV. The first polarisation lies along b and the last at 36° from a, 90° apart.", "Up to 11 eV, the mean ε₂, smoothed by 0.1 eV, has peaks of 8.6 at 7.0 eV and 8.8 at 8.0 eV."]}, "run_times": {"this_property": ["HSE06 single point with band energies (14 atoms, 18 k-points, bands at 7 k-points): 19 s on 16 vCPUs (AMD EPYC).", "r²SCAN+rVV10 single point with independent-particle optics, 2 runs (14 atoms, 54 k-points): 63 s (1 k-point for the optics, 54 empty bands) and 16 min (91 empty bands, k·p interpolation between the k-points) on 4 vCPUs (Intel Xeon).", "Together these used 74 vCPU-minutes."]}}